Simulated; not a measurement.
{"formula": "Mg3RhIr2Ga3", "space_group": "P-62m", "property": "optical response and colour of a metal", "method": {"name": "r²SCAN", "program": "dft", "known_error": "In our tests on 21 metals, its reflectance near 633 nm missed the measured one by 4 percentage points in the median, but by 19 to 28 in copper, TiN and AuAl₂, and in an earlier test by 38 in VN."}, "notes": ["The spectrum is that of independent particles, without local fields or spin–orbit coupling. The free electrons' damping isn't calculated, but taken as 0.1 eV. The transitions between bands are smeared by 0.1 eV, and their lifetimes, which would smooth peaks and dips, are left out.", "A reflectance is a flat surface's at normal incidence, and the colour is that of its mirror reflection in daylight. They and ε are means over polarisations. The film is free-standing and has that mean ε, and the sunlight is AM1.5G. The sphere is far smaller than the wavelength, and a value for a range is a mean over photon energy.", "The lowest plasmon is taken as the first energy at which ε₁ rises through zero with an ε₂ under 2, or under 5 if that zero is sharp. The strongest peak of energy loss can lie far higher. Over 8 eV ε₁ often grazes zero, so the plasmon can be many eV wide, and another zero could have counted. Its energy hasn't been tested against measurement."], "structure": {"cell": {"a": 7.256, "c": 3.053}, "sites": [["Mg", "3f", 0.3797, 0, 0], ["Rh", "1a", 0, 0, 0], ["Ir", "2d", "1/3", "2/3", 0.5], ["Ga", "3g", 0.7107, 0, 0.5]], "relaxed_in": "r²SCAN", "starting_structure": "a calculated one from the Alexandria database"}, "values": {"unscreened_plasma_energy_of_free_electrons_eV": 5.57, "least_unscreened_plasma_energy_over_polarisations_eV": 3.76, "polarisation_of_plasmon_and_onset": "across c", "lowest_plasmon_eV": 17.18, "interband_onset_eV": null, "reflectance_percent": {"450 nm": 49, "550 nm": 50, "633 nm": 57, "650 nm": 59}, "permittivity_at_633_nm": {"ε1": -4.6, "ε2": 12}, "interband_ε2": {"0.5 eV": 35, "0.75 eV": 26, "1 eV": 29, "1.25 eV": 32, "1.5 eV": 23, "2 eV": 12, "3 eV": 12, "5 eV": 8.8}, "plasmonic_quality_−ε1/ε2_at_633_nm": 0.38, "colour_CIELAB": {"L*": 77, "a*": 2, "b*": 1, "C*": 2}, "sunlight_absorbed_by_an_opaque_piece_percent": 38, "daylight_through_a_10_nm_film_percent": 31, "width_of_hyperbolic_range_eV": 0.0, "absorption_of_a_small_sphere_in_water_um2_per_um3": {"400 to 700 nm": 18, "700 to 1350 nm": 4.5}, "mean_interband_ε2_from_800_to_2500_nm": 28}, "ground_state": {"method": "r²SCAN", "program": "dft", "energy_above_hull_meV_per_atom": 64, "magnetic_order": "none"}, "notes_on_the_results": {"notes": ["The free electrons' plasma energy is 5.57 eV (6.3 across c and 3.8 along c). The plasmon is given for light polarised across c, where the crystal conducts best. That polarisation's ε₁ first rises through zero at 6.36 eV, but with an ε₂ of 4.7 that is too damped to count as a plasmon. With such a loss a zero counts only if its width is under a fifth of its energy, and this one's width is 2.87 eV. The lowest zero that is sharp, or has little loss, is the plasmon at 17.18 eV.", "Up to 8 eV, the mean ε₂ of the transitions between bands has local peaks of 15 at 2.4 eV and 6.4 at 7.0 eV. For light polarised across c, the ε₂ of the transitions between bands is already over 1 at 0.3 eV, the lowest energy that is looked at, so no onset is given. A clear window, in which it stays under 1 just above the plasmon, is looked for only where the plasmon lies under 5 eV.", "At 633 nm, by axis, ε is −8.3 + 12i across c and 2.6 + 13i along c. Depending on the polarisation, it reflects 63% across c and 44% along c, a contrast of 19 points.", "The absorption of a small sphere of it in water has no strong, clear peak between 0.5 and 5 eV, but rises to 59 μm² per μm³ by 5 eV. The sphere's plasmon needs ε₁ near −3.5 and a small ε₂.", "From 1.78 eV to 4.84 eV, ε₁ is negative for one polarisation and positive for another, and that is the widest of several such stretches. But to count as hyperbolic it has to be larger in size than ε₂ in both, and no such range is 0.05 eV wide. Within that stretch it comes nearest at 2.11 eV, where ε is −4.5 + 12i across c and 4.7 + 13i along c."]}, "run_times": {"this_property": ["r²SCAN single point with independent-particle optics (9 atoms, 504 k-points, 120 bands, k·p interpolation between the k-points): 83 s on 4 vCPUs (AMD EPYC)."]}}